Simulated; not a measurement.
{"formula": "MnRh4AuGa2", "space_group": "P4/mmm", "property": "magnetocrystalline anisotropy and orbital moments", "method": {"name": "r²SCAN with spin–orbit coupling, in the projected form, by second variation, summed by tetrahedra", "program": "dft", "known_error": "On 20 ferromagnetic metals in our tests, given their measured structures and orders, it had the measured easy direction for 16 and the anisotropy constant within a factor of two for 10, but another order can reverse its sign. r²SCAN has no unique form for spins that can tilt. On 60 random magnets with small cells, in the DFT code but with smearing, older PAW data and coarser k-meshes, the spin–orbit part in its multicollinear form, which we trust less, differed from the projected form's by a median of 21%, and had the other sign for 6. In the projected form, second variation came within 10% of self-consistent runs for 56 of the 58 of those that had both."}, "notes": ["The anisotropy field is 2K/M, the magnetic hardness is √(K/μ₀M²), and the bound on the energy product is for a coercivity as large as that field.", "With so heavy an element, second variation can be a third off a self-consistent result.", "The anisotropy is for 0 K, and includes the dipolar energy. We haven't tested the orbital moments against measurements.", "An element's sites are numbered as they come in the structure.", "The remaining notes are on the crystal's structure and ground state.", "r²SCAN can give a metal moments that are too large, or that the real one lacks, and can choose the wrong order."], "caution": "The crystal's structure or ground state is in some doubt; see the notes after the results.", "structure": {"cell": {"a": 4.287, "c": 6.204}, "sites": [["Mn", "1a", 0, 0, 0], ["Rh", "4i", 0, 0.5, 0.2398], ["Au", "1d", 0.5, 0.5, 0.5], ["Ga", "1b", 0, 0, 0.5], ["Ga", "1c", 0.5, 0.5, 0]], "relaxed_in": "r²SCAN", "starting_structure": "a calculated one from the Open Quantum Materials Database"}, "values": {"anisotropy_constant_MJ_per_m3": 1.4, "anisotropy_energy_meV_per_magnetic_atom": 1.0, "easy_axis": "c", "direction_is_clear_of_the_k_point_error": true, "anisotropy_field_T": 6.2, "magnetic_hardness_parameter": 2.34, "bound_on_the_energy_product_kJ_per_m3": 64, "spin_magnetisation_T": 0.57, "orbital_moments_μB": {"spins along c": {"Mn": 0.024, "Rh": 0.007, "Au": 0.054, "Ga1": 0.002}, "spins along a": {"Mn": 0.023, "Rh": 0.014, "Au": 0.025, "Ga1": 0.004}}}, "ground_state": {"method": "r²SCAN", "program": "dft", "energy_above_hull_meV_per_atom": 102, "magnetic_order": "ferromagnetic", "kind_of_order_is_decided_in_this_method": false}, "notes_on_the_results": {"notes": ["Spin–orbit coupling is added to the collinear state by second variation. In r²SCAN the spin moments within atomic spheres are Mn 3.87, Rh 0.42, Au 0.09, Ga2 −0.04 μB. The magnetic atoms are taken to be those of Mn.", "The easy axis is c. Spins at right angles to it, along a, cost 1.00 meV per magnetic atom more, so K = 1.40 MJ/m³, to within about 0.10 from the k-points and how they are summed.", "In meV per magnetic atom, the energy along a less that along c is made of +0.87 from spin–orbit coupling in second variation with smearing, +0.15 from removing the smearing and −0.02 from the dipolar fields between the atoms (without a sample's shape). Half the change in each element's spin–orbit energy is Mn −0.01, Rh +0.26, Au +0.60, Ga −0.05. That splits what two elements cause together equally between them, and would add up to the first part if second order were exact.", "Orbital moments are means over a site's atoms, projected on orthogonalised (Löwdin) atomic orbitals, in second variation, and positive where parallel to the atom's spin.", "The dipolar part is summed over the spin density of the run without spin–orbit coupling. It leaves out each atom's field on itself, taking an atom to be all the points that lie nearest to it.", "In its projected form, r²SCAN sees the spin density only along the direction that is being tested, so a tilt of the spins away from that direction has no exchange field.", "The finest k-mesh has 11,664 points. The directions' energies are summed on it by tetrahedra, which have no smearing but converge more slowly with the k-mesh. The density, the spin and orbital moments and the elements' shares have a Gaussian smearing of 0.1 eV. The PAW data and the cutoff, of 528 eV, are the defaults of the DFT code.", "The remaining notes are on the crystal's structure and ground state.", "The magnetic order is undecided, since the lowest states are too close to rank with confidence."]}, "run_times": {"this_property": ["r²SCAN single point (8 atoms, 432 k-points, spin-polarised): 19 s on 4 vCPUs (Intel Xeon).", "NumPy and SciPy, dipolar sum over the spin density: 4 s on 4 vCPUs (Intel Xeon).", "r²SCAN single point with force-theorem magnetic anisotropy, continued from the converged state, 2 runs (8 atoms, 432 k-points, spin-polarised): 2.6 min (3,456-point k-mesh for the non-self-consistent bands) and 4.3 min (11,664-point k-mesh for the non-self-consistent bands) on 4 vCPUs (Intel Xeon).", "Together these used 29 vCPU-minutes."]}}